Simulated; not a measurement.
{"formula": "CrSe2", "space_group": "P6_3/mmc", "property": "band gap", "method": {"name": "HSE06, without phonons or spin–orbit coupling", "program": "dft", "known_error": "In our tests on 44 magnetic insulators of 3d metals, HSE06 missed the measured gap, mostly an edge of absorption, by 0.7 eV on average, and was usually too wide."}, "notes": ["Whether the gap is direct is judged in the zone of the magnetic cell, which is 4 times as large as the crystal's primitive cell and folds its bands.", "HSE06 can open a false gap in a magnetic chalcogenide, pnictide or intermetallic compound of V, Cr, Fe, Co or Ni that is really a metal, or make a real gap far too wide: in one of our tests three times the measured one.", "The remaining notes are on the crystal's structure and ground state.", "r²SCAN+rVV10 can choose the wrong magnetic order, or give one to a crystal that really has none."], "caution": "The crystal's structure or ground state is in some doubt; see the notes after the results.", "structure": {"cell": {"a": 3.304, "c": 12.893}, "sites": [["Cr", "2b", 0, 0, 0.25], ["Se", "4f", "1/3", "2/3", 0.1284]], "relaxed_in": "r²SCAN+rVV10", "starting_structure": "a calculated one from the Alexandria database"}, "values": {"band_gap_eV": 0.41, "gap_type": "indirect", "least_direct_gap_eV": 0.67}, "measured": ["Measured on CrSe2 (1H (trigonal prismatic) monolayer, P63/mmc): band gap 0.75 eV (monolayer, film, nanostructure, scanning tunneling spectroscopy)."], "ground_state": {"method": "r²SCAN+rVV10", "program": "dft", "energy_above_hull_meV_per_atom": 153, "band_gap_eV": 0.37, "magnetic_order": "antiferromagnetic"}, "notes_on_the_results": {"notes": ["The remaining notes are on the crystal's structure and ground state.", "Another structure of this formula, one from the Materials Project in space group P-3m1, lies 110 meV per atom below the crystal.", "A non-collinear magnetic order, of which none was calculated, is likely to be lower.", "In its magnetic order, a distortion strains the crystal by up to 0.8% and shifts atoms by up to 0.01 Å, which is averaged out in the structure that is given."]}, "run_times": {"this_property": ["HSE06 single point with band energies (24 atoms, 18 k-points, bands at 12 k-points, spin-polarised): 81 s on 32 vCPUs (AMD EPYC).", "PBEsol+U single point, 4 runs (24 atoms, 8 k-points, spin-polarised): 13 to 20 s each on 4 vCPUs (AMD EPYC), summing to 66 s.", "PBEsol+U search for the lowest filling of the orbitals (24 atoms, 8 k-points, spin-polarised, light settings): 23 s on 4 vCPUs (AMD EPYC).", "HSE06 single point (24 atoms, 18 k-points, spin-polarised): 57 s on 16 vCPUs (AMD EPYC).", "Together these used 64 vCPU-minutes."]}}